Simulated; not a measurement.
{"material": "amorphous SiO₂/largely crystalline HfO₂ with an oxide layer of 50% Mo and 50% Tm", "family": "dipole layers between amorphous silica and largely crystalline hafnia", "design": {"dopant": "Mo", "codopant": "Tm", "share": 50}, "added_cations_1e14_per_cm2": {"Mo": 3.63, "Tm": 3.63}, "method": "Learned potentials made this structure. NEP89 quenched the two films, and PET-MAD relaxed them, and then, with every mass set to 25 u, melted the middle of the stack at 5000 K, held it at 3200 K for 4.5 ps, cooled it to 1400 K in 9 ps and then to 100 K, and relaxed it. r²SCAN in our DFT code at 500 eV (PAW, Γ point, dipole correction) then relaxed it for up to 12 steps, towards 0.12 eV/Å. Atoms tagged 0 stayed where the potentials put them, and those tagged 2 moved as one body. The undoped stacks' and crystalline oxides' values were calculated beforehand in our DFT code, with the same PAW files. A threshold shift is the vacuum step of a blank, which is the same stack with a layer of HfO₂, less this stack's. The learned potential is poor for open 4f shells, so it melted Lu in place of Tm, and only the DFT relaxation tells the two apart. There Tm is trivalent, with its 4f electrons held in the core, so their levels are left out of the gap.", "check_against_measurements": "This method missed its check: for six elements, differences between mean shifts were 0.32 V off, where 0.25 was allowed and predicting no change gives 0.44. That supports a large change's direction, and not its size. The other quantities are unchecked. No measured shift was compared for Mo. No measured shift was compared for Tm.", "limits": "There is no silicon channel, gate metal or fixed charge, and the layer was put at the interface by hand. The potentials have no explicit long-range electrostatics. PET-MAD's energies favour large dipoles more than r²SCAN's do, so it probably exaggerates differences between layers. The slab's free faces can set its gap. The melt's height is fixed by an assumed volume for each oxide, which the added thickness mostly repeats.", "note": "This is one small glass. Its step scatters from glass to glass by 0.6 to 1.2 V, depending on the layer, so only the mean of many is a prediction. A state's shares are as our DFT code divides it among the atoms, and another division would give other shares.", "caution": "Some of these results are doubtful; see the notes after them.", "zero_of_the_shifts": "The blank only adds HfO₂ to HfO₂, which should shift nothing, yet its vacuum step lies 0.26 ± 0.05 V from that of the stack with no layer, for an unknown cause. So the zero of these shifts is unsure by about that much, and those from the blank were mostly more negative than the measured ones. This layer's mean shift is negative from the blank and positive from the stack with no layer, so the calculation doesn't show which way it moves a threshold.", "threshold_shift_of_all_cells_V": {"mean": -0.023, "standard_error": 0.073, "cells": 126, "mean_from_the_stack_with_no_layer": 0.239}, "r2SCAN": {"vacuum_step_hafnia_less_silica_eV": -1.286, "slab_gap_eV": 2.359, "highest_filled_state_shares": {"Si": 0.0, "O": 0.96, "Hf": 0.04, "Mo": 0.0, "Tm": 0.0}, "lowest_empty_state_shares": {"Si": 0.02, "O": 0.37, "Hf": 0.02, "Mo": 0.59, "Tm": 0.0}, "threshold_shift_V": -0.856, "largest_force_left_eV_per_angstrom": 0.654, "dopants": {"Mo": {"effective_coordination_number": 4.41, "oxygen_bond_angstrom": 1.827, "share_of_its_oxygens_on_Si": 0.26, "share_of_its_oxygens_on_Hf": 0.42}, "Tm": {"effective_coordination_number": 5.37, "oxygen_bond_angstrom": 2.194, "share_of_its_oxygens_on_Si": 0.27, "share_of_its_oxygens_on_Hf": 0.5}}, "Si_O_Si_bridges": 41, "oxygens_on_one_Si": 14, "O_O_bonds": 0}, "structure_from_the_learned_potentials": {"cell_angstrom": [10.5, 10.5, 30.0], "elements": "Si Si O O O Si O Si Si O O Si O O Si O O O O O O Si O O Si Si Si Si O O O Si O O O O Si O Si O O O O O Si O O O Si O O Si O Si O O Si O O O Si O Si O O O O O Si O Si O Hf O Hf O O O O O O O O O Hf Hf Hf Hf O O O O O O O Hf Hf Hf O O O O O Hf Hf O O O O Hf O Hf O O O Hf O Hf Hf O Hf O O Hf O O O O Hf Hf Hf O Hf O O O O O Hf O Hf O O O O Mo O O O O O Tm O O O O O O O O Mo Tm O Mo O O Tm Mo O Tm", "tags": "11010011101110000100101101000010011000100000001101111100010111110011101111111111112121212122211211222122222122221212212212121221212111212111122211111111111111111111111111", "positions_angstrom": [[8.381, 6.133, 11.857], [5.778, 7.586, 9.619], [6.332, 1.3, 5.298], [8.875, 4.664, 11.381], [5.314, 8.679, 8.505], [4.929, 1.329, 6.152], [4.418, 1.9, 11.784], [7.99, 3.518, 10.641], [2.065, 9.302, 12.953], [9.841, 3.925, 7.025], [6.529, 3.386, 11.379], [5.941, 1.331, 15.131], [1.556, 3.183, 11.618], [1.359, 10.039, 5.544], [8.41, 9.022, 7.492], [3.289, 8.158, 5.725], [5.456, 6.79, 6.521], [8.543, 2.029, 10.862], [3.045, 9.826, 7.737], [9.927, 9.384, 7.063], [4.566, 6.629, 10.128], [8.284, 3.799, 7.486], [2.592, 1.519, 9.918], [2.844, 10.415, 12.108], [10.483, 0.13, 6.19], [7.615, 0.771, 17.618], [7.74, 1.018, 6.072], [6.879, 6.454, 7.216], [4.402, 2.863, 6.232], [0.426, 1.409, 7.06], [0.641, 9.894, 13.43], [3.821, 6.833, 6.504], [3.861, 0.31, 5.461], [6.339, 1.712, 13.598], [6.809, 6.108, 12.003], [8.003, 7.577, 6.887], [0.567, 2.962, 7.451], [3.082, 6.84, 7.982], [1.205, 2.238, 10.381], [7.867, 2.301, 7.059], [8.279, 9.181, 9.084], [9.19, 0.723, 5.318], [6.716, 6.516, 8.835], [3.444, 5.372, 5.877], [4.472, 10.071, 8.511], [1.948, 3.514, 6.877], [9.546, 1.354, 13.234], [4.477, 10.368, 10.083], [2.856, 9.693, 6.107], [7.661, 2.146, 18.572], [0.307, 0.95, 10.888], [3.454, 5.853, 9.197], [6.532, 8.423, 10.787], [9.387, 0.909, 11.641], [8.104, 3.951, 9.078], [0.556, 2.949, 9.069], [3.469, 4.04, 6.827], [1.842, 1.796, 14.151], [7.447, 10.14, 6.854], [7.28, 1.182, 16.075], [5.591, 2.714, 12.521], [2.879, 9.038, 14.341], [2.101, 6.402, 11.794], [0.868, 5.665, 12.589], [3.98, 4.497, 8.332], [5.157, 0.792, 7.685], [2.212, 5.818, 10.262], [8.635, 9.976, 11.552], [3.559, 0.806, 10.991], [7.414, 4.981, 6.791], [8.123, 8.758, 10.624], [8.922, 7.38, 10.957], [7.835, 6.526, 20.593], [6.499, 10.324, 18.34], [7.86, 1.703, 20.609], [0.969, 0.715, 19.506], [5.25, 7.922, 14.312], [3.947, 7.756, 19.145], [9.679, 5.585, 20.374], [0.53, 10.323, 16.007], [4.404, 4.204, 19.824], [6.241, 7.957, 20.88], [2.379, 9.534, 24.694], [5.985, 2.405, 21.015], [2.377, 2.85, 23.168], [0.356, 1.363, 17.66], [5.876, 8.098, 23.174], [5.929, 8.494, 18.96], [4.127, 6.695, 22.688], [2.226, 1.671, 17.182], [9.378, 9.53, 24.698], [7.626, 9.217, 22.881], [2.376, 1.474, 24.64], [9.543, 8.109, 21.022], [5.063, 10.481, 15.496], [4.129, 0.184, 24.265], [2.679, 9.316, 19.128], [6.222, 3.92, 18.719], [2.377, 6.724, 24.643], [0.627, 9.217, 22.878], [0.63, 6.696, 22.687], [1.922, 7.999, 11.982], [0.627, 3.967, 22.875], [5.877, 2.85, 23.168], [7.628, 0.183, 24.266], [2.375, 4.282, 24.695], [7.626, 6.697, 22.687], [1.934, 5.624, 20.094], [4.126, 1.446, 22.684], [7.628, 5.434, 24.267], [0.63, 1.445, 22.682], [9.377, 2.849, 23.168], [9.362, 2.807, 21.069], [5.878, 4.278, 24.697], [1.877, 8.531, 20.895], [4.127, 5.434, 24.269], [7.628, 1.445, 22.684], [3.572, 5.665, 18.836], [0.628, 5.433, 24.266], [9.378, 6.72, 24.641], [0.127, 9.977, 20.803], [4.128, 3.968, 22.88], [0.581, 8.835, 18.849], [9.377, 8.099, 23.172], [3.424, 9.601, 17.227], [4.13, 9.22, 22.877], [9.377, 1.469, 24.637], [10.245, 2.204, 15.771], [2.378, 8.1, 23.171], [4.089, 2.161, 20.418], [0.628, 0.184, 24.264], [0.317, 6.489, 17.896], [0.71, 4.741, 16.994], [4.942, 2.236, 18.502], [5.877, 9.528, 24.702], [8.792, 0.029, 20.523], [9.378, 4.28, 24.695], [2.337, 2.815, 21.056], [4.059, 1.114, 17.121], [4.922, 2.391, 15.804], [0.52, 6.999, 19.989], [5.878, 1.468, 24.635], [7.628, 3.968, 22.878], [5.874, 6.719, 24.643], [1.434, 4.8, 14.934], [4.18, 8.483, 15.586], [3.8, 0.271, 19.719], [9.019, 6.424, 13.347], [3.34, 5.857, 12.668], [9.094, 0.096, 17.634], [7.046, 4.799, 20.226], [2.555, 3.836, 13.288], [0.162, 3.307, 18.304], [8.337, 7.469, 16.254], [4.789, 3.853, 13.337], [0.481, 7.485, 15.102], [7.552, 7.353, 18.739], [2.575, 4.716, 17.485], [7.707, 4.892, 17.49], [9.622, 5.145, 15.577], [0.018, 6.004, 14.318], [5.352, 5.964, 13.361], [5.741, 7.943, 16.937], [7.01, 6.374, 16.744], [3.354, 7.111, 16.157], [6.417, 5.715, 15.246], [10.083, 8.495, 16.937], [0.356, 1.005, 14.539], [5.41, 5.595, 17.896], [0.592, 3.854, 20.409]]}, "structure_after_r2SCAN": {"cell_angstrom": [10.5, 10.5, 30.0], "elements": "Si Si O O O Si O Si Si O O Si O O Si O O O O O O Si O O Si Si Si Si O O O Si O O O O Si O Si O O O O O Si O O O Si O O Si O Si O O Si O O O Si O Si O O O O O Si O Si O Hf O Hf O O O O O O O O O Hf Hf Hf Hf O O O O O O O Hf Hf Hf O O O O O Hf Hf O O O O Hf O Hf O O O Hf O Hf Hf O Hf O O Hf O O O O Hf Hf Hf O Hf O O O O O Hf O Hf O O O O Mo O O O O O Tm O O O O O O O O Mo Tm O Mo O O Tm Mo O Tm", "tags": "11010011101110000100101101000010011000100000001101111100010111110011101111111111112121212122211211222122222122221212212212121221212111212111122211111111111111111111111111", "positions_angstrom": [[8.215, 6.064, 11.822], [5.751, 7.564, 9.62], [6.332, 1.3, 5.298], [8.739, 4.575, 11.438], [5.314, 8.679, 8.505], [4.929, 1.329, 6.152], [4.238, 1.916, 11.896], [7.929, 3.446, 10.612], [2.112, 9.134, 12.818], [9.841, 3.925, 7.025], [6.426, 3.228, 11.24], [6.061, 1.116, 15.005], [1.423, 3.061, 11.64], [1.359, 10.039, 5.544], [8.41, 9.022, 7.492], [3.289, 8.158, 5.725], [5.456, 6.79, 6.521], [8.526, 1.972, 10.84], [3.045, 9.826, 7.737], [9.927, 9.384, 7.063], [4.512, 6.626, 10.126], [8.284, 3.799, 7.486], [2.571, 1.504, 9.903], [2.859, 10.278, 11.99], [10.483, 0.13, 6.19], [7.67, 0.356, 17.4], [7.74, 1.018, 6.072], [6.879, 6.454, 7.216], [4.402, 2.863, 6.232], [0.426, 1.409, 7.06], [0.679, 9.744, 13.267], [3.821, 6.833, 6.504], [3.861, 0.31, 5.461], [6.364, 1.587, 13.475], [6.643, 6.018, 11.874], [8.003, 7.577, 6.887], [0.567, 2.962, 7.451], [3.082, 6.84, 7.982], [1.151, 2.167, 10.351], [7.867, 2.301, 7.059], [8.279, 9.181, 9.084], [9.19, 0.723, 5.318], [6.716, 6.516, 8.835], [3.444, 5.372, 5.877], [4.472, 10.071, 8.511], [1.948, 3.514, 6.877], [9.616, 1.262, 13.174], [4.556, 10.46, 10.066], [2.856, 9.693, 6.107], [7.637, 1.741, 18.326], [0.264, 0.846, 10.773], [3.432, 5.83, 9.174], [6.492, 8.418, 10.782], [9.374, 0.834, 11.585], [8.104, 3.951, 9.078], [0.556, 2.949, 9.069], [3.469, 4.04, 6.827], [1.983, 1.495, 14.09], [7.447, 10.14, 6.854], [7.436, 0.746, 15.828], [5.581, 2.639, 12.488], [2.927, 8.855, 14.189], [1.98, 6.233, 11.67], [0.615, 5.701, 12.355], [3.98, 4.497, 8.332], [5.157, 0.792, 7.685], [2.134, 5.702, 10.133], [8.62, 9.907, 11.553], [3.539, 0.788, 10.968], [7.414, 4.981, 6.791], [8.088, 8.708, 10.61], [8.821, 7.291, 10.921], [7.669, 6.019, 20.347], [6.524, 9.895, 18.055], [7.765, 1.329, 20.366], [1.104, 0.147, 19.303], [5.501, 8.001, 14.029], [3.832, 7.275, 18.868], [9.529, 5.178, 20.159], [0.527, 10.075, 15.824], [4.228, 3.675, 19.445], [6.11, 7.529, 20.678], [2.285, 9.057, 24.455], [5.877, 1.967, 20.835], [2.283, 2.373, 22.93], [0.447, 0.981, 17.534], [5.782, 7.622, 22.935], [5.769, 8.137, 18.784], [4.033, 6.219, 22.449], [2.328, 1.267, 17.082], [9.285, 9.053, 24.46], [7.533, 8.741, 22.643], [2.282, 0.997, 24.402], [9.474, 7.72, 20.766], [5.066, 10.323, 15.233], [4.035, -0.292, 24.027], [2.593, 8.886, 18.89], [6.077, 3.463, 18.328], [2.284, 6.247, 24.405], [0.534, 8.74, 22.64], [0.536, 6.22, 22.448], [2.026, 7.847, 11.838], [0.533, 3.49, 22.637], [5.783, 2.374, 22.93], [7.534, -0.294, 24.028], [2.281, 3.806, 24.456], [7.532, 6.221, 22.449], [1.807, 5.231, 19.817], [4.032, 0.97, 22.446], [7.534, 4.957, 24.028], [0.536, 0.969, 22.444], [9.284, 2.373, 22.929], [9.267, 2.41, 20.847], [5.785, 3.802, 24.459], [1.789, 8.09, 20.635], [4.033, 4.957, 24.031], [7.535, 0.969, 22.445], [3.446, 5.213, 18.55], [0.534, 4.956, 24.028], [9.284, 6.244, 24.403], [0.076, 9.55, 20.631], [4.034, 3.491, 22.642], [0.562, 8.366, 18.536], [9.284, 7.623, 22.934], [3.486, 9.155, 16.961], [4.037, 8.743, 22.638], [9.284, 0.993, 24.398], [10.46, 2.068, 15.718], [2.285, 7.623, 22.933], [4.013, 1.65, 20.216], [0.534, -0.292, 24.026], [0.056, 6.012, 17.652], [0.489, 4.257, 16.695], [4.985, 1.671, 18.39], [5.783, 9.051, 24.464], [8.792, -0.3, 20.272], [9.284, 3.804, 24.457], [2.252, 2.35, 20.829], [4.148, 0.675, 16.934], [5.216, 2.188, 15.9], [0.367, 6.571, 19.664], [5.785, 0.991, 24.397], [7.534, 3.491, 22.64], [5.781, 6.242, 24.405], [1.266, 4.505, 14.611], [4.312, 8.173, 15.295], [3.887, -0.304, 19.529], [8.825, 6.36, 13.319], [3.158, 5.54, 12.519], [9.161, -0.282, 17.473], [6.864, 4.324, 19.892], [2.638, 3.517, 13.232], [0.191, 2.883, 18.199], [8.226, 7.184, 16.138], [4.873, 3.778, 13.367], [0.468, 7.204, 14.937], [7.316, 6.892, 18.545], [2.38, 4.498, 17.102], [7.622, 4.486, 17.22], [9.478, 4.835, 15.328], [-0.108, 5.77, 14.112], [5.148, 5.934, 13.257], [5.634, 7.599, 16.734], [6.948, 6.011, 16.556], [3.688, 6.588, 15.254], [6.407, 5.511, 14.992], [10.027, 8.153, 16.681], [0.435, 0.793, 14.417], [5.264, 5.155, 17.555], [0.52, 3.49, 20.261]]}, "notes_on_the_results": {"known_limit": "Where our DFT code holds a lanthanide's 4f shell in the core, it uses pslibrary's PAW files with an added f projector. That projector was set by agreement with VASP, so a repeat in VASP isn't wholly independent. "}, "run_times": ["melt and quench of 2 cells with the learned potential PET-MAD, 64 runs (170 atoms): 2,460 to 6,256 s each on 4 vCPUs (AMD EPYC, Intel Xeon).", "r²SCAN relaxation in our DFT code, 127 runs (170 atoms): 142 to 1,276 s each on 16 vCPUs (AMD EPYC, Intel Xeon).", "HSE06 single point in our DFT code, 4 runs (170 atoms): 620 to 1,234 s each on 16 vCPUs (AMD EPYC, Intel Xeon)."]}